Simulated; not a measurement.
{"formula": "RhSi3P3", "space_group": "P2_1", "property": "surface energy and band edges", "of": {"face": "(0 0 1)", "termination": "P, with SiP at 0.25 Å beneath it as cut"}, "method": {"name": "r²SCAN on a slab, with HSE06 for the band edges that are marked so", "program": "dft", "known_error": "In our tests on ten faces, ionisation energies were on average 0.4 eV off in HSE06 and 0.8 in r²SCAN, and up to 1.1 and 1.7 too low (MgO), and seven faces' affinities 0.3 and 0.4 eV off on average, and up to 0.9 and 1.2; the surface energy is untested."}, "notes": ["The band edges are the crystal's own, and leave out the face's states in the gap.", "The cut breaks 5.6 Rh–P (2.45 Å) and 5.6 Si–P (2.25 Å) bonds per nm², for the two new faces together.", "The slab is bare and stoichiometric. A learned potential (PET-OMat) chose its cut and starting positions, from which r²SCAN relaxed it, with its middle held. A reconstruction may have been missed.", "The remaining notes are on the crystal's structure and ground state.", "The gap in r²SCAN is typically 20 to 30% too narrow, by our tests."], "caution": "The crystal's structure or ground state is in some doubt; see the notes after the results.", "values": {"surface_energy_J_per_m2": 1.23, "ionisation_energy_eV": 5.72, "electron_affinity_eV": 4.3, "ionisation_energy_hse06_eV": 5.91, "electron_affinity_hse06_eV": 4.13, "gap_at_face_eV": 1.25, "empty_surface_states_below_conduction_bottom_eV": 0.17, "tensile_surface_stress_averaged_over_directions_N_per_m": 1.4, "outer_atoms_move_out_from_slab_middle_A": {"P": -0.01}}, "structure": {"cell": {"a": 6.065, "b": 5.865, "c": 13.061, "beta": 90.02}, "sites": [["Rh", "2a", 0.012, 0, 0.3795], ["Rh", "2a", 0.4849, 0.0705, 0.8796], ["Si", "2a", 0.0626, 0.531, 0.9299], ["Si", "2a", 0.0849, 0.3751, 0.4515], ["Si", "2a", 0.1604, 0.5019, 0.1821], ["Si", "2a", 0.3739, 0.9655, 0.715], ["Si", "2a", 0.3719, 0.9456, 0.4279], ["Si", "2a", 0.4683, 0.9487, 0.1727], ["P", "2a", 0.0305, 0.1123, 0.6747], ["P", "2a", 0.1133, 0.1436, 0.9267], ["P", "2a", 0.1304, 0.1136, 0.2111], ["P", "2a", 0.3589, 0.5785, 0.6814], ["P", "2a", 0.4034, 0.6869, 0.9476], ["P", "2a", 0.4386, 0.5535, 0.4301]], "relaxed_in": "r²SCAN", "starting_structure": "a guess, made by putting other elements into another crystal's structure, and relaxing or resizing it with learned potentials", "slab": {"atoms": 56, "thickness_A": 26.1, "surface_cell": {"a": 5.86, "b": 6.07, "gamma": 90.0}}}, "ground_state": {"method": "r²SCAN", "program": "dft", "energy_above_hull_meV_per_atom": 26, "magnetic_order": "none"}, "notes_on_the_results": {"notes": ["The band edges in HSE06 rest on its gap for the crystal, of 1.78 eV. In our tests on eight semiconductors of Ru or Ir, HSE06's gaps were 0.3 eV wider than measured on average, and r²SCAN's were the nearer in six.", "The remaining notes are on the crystal's structure and ground state.", "The crystal lies 26 meV per atom above another structure of this formula, one from our own calculations in space group Cm."]}, "run_times": {"this_property": ["The learned potential PET-OMat, first guess at the structure, which DFT may not use (28 atoms): 13 s on 4 vCPUs (Intel Xeon).", "The learned potential PET-OMat, screening and relaxations of candidate slabs, 5 runs (at most 128 atoms): from 83 s (1 face) to 12 min (13 faces) on 16 vCPUs (AMD EPYC), summing to 24 min.", "r²SCAN relaxation in a fixed cell, 10 runs (cell with vacuum): from 14 s (28 atoms, 9 k-points, 6 steps) to 8.7 min (168 atoms, 14 k-points, 10 steps) on 16 vCPUs (AMD EPYC), summing to 21 min.", "r²SCAN single point, 5 runs (28 atoms): from 15 s (6 k-points, cell with vacuum) to 31 s (40 k-points) on 4 vCPUs (AMD EPYC), summing to 2.0 min.", "r²SCAN single point, 25 runs: from 12 s (28 atoms, 70 k-points) to 8.7 min (168 atoms, 30 k-points, cell with vacuum) on 16 vCPUs (AMD EPYC), summing to 55 min.", "r²SCAN single point with band energies, 3 runs (cell with vacuum): from 56 s (56 atoms, 16 k-points, bands at 22 k-points) to 12 min (168 atoms, 30 k-points, bands at 14 k-points) on 16 vCPUs (AMD EPYC), summing to 15 min.", "r²SCAN single point with band energies, 2 runs (28 atoms, bands at 1 k-point): 20 s (18 k-points) and 25 s (36 k-points) on 4 vCPUs (AMD EPYC).", "HSE06 single point with band energies (28 atoms, 36 k-points, bands at 7 k-points): 43 s on 32 vCPUs (AMD EPYC).", "HSE06 single point, 4 runs (cell with vacuum): from 27 s (28 atoms, 6 k-points) to 10 min (112 atoms, 4 k-points) on 16 vCPUs (AMD EPYC), summing to 15 min.", "Together these used 35 vCPU-hours.", "These runs were for 6 cuts of its faces together."]}}